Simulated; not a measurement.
{"formula": "MnCu3", "space_group": "Pmmn", "property": "Bader charges", "method": {"name": "r²SCAN, with Bader's analysis of the density", "program": "our DFT code", "known_error": "In our tests on over 100 crystals, our DFT code's and VASP's mean charges of an element differed by 0.01 e in the median, and by about 0.3 e at most, in perchlorates, where our DFT code's match a calculation with all the electrons."}, "notes": ["A Bader charge is not an oxidation state: in a salt it's usually smaller, and in an alloy it also counts how the atoms share the space.", "Our own script averages the atoms' charges, and gives any maximum of the density on a bond between two like atoms of a non-metal or metalloid to those atoms.", "Electrons between the atoms, as in an electride, count as an atom's unless the density has a maximum there.", "The remaining notes are on the crystal's structure and ground state.", "r²SCAN can give a metal moments that are too large, or that the real one lacks, and can choose the wrong order."], "structure": {"origin_choice": 2, "cell": {"a": 4.243, "b": 5.128, "c": 4.502}, "sites": [["Mn", "2a", 0.25, 0.25, 0.1546], ["Cu", "2b", 0.25, 0.75, 0.1704], ["Cu", "4e", 0.25, 0.5017, 0.6588]], "relaxed_in": "r²SCAN", "starting_structure": "a calculated one from the Alexandria database"}, "values": {"mean_charges_e": {"Mn": 0.69, "Cu": -0.23}, "mean_basin_volumes_Å3": {"Mn": 11.2, "Cu": 12.6}}, "ground_state": {"method": "r²SCAN", "program": "our DFT code", "energy_above_hull_meV_per_atom": 16, "magnetic_order": "ferromagnetic"}, "run_times": {"this_property": ["Our DFT code, r²SCAN single point with Bader charges (8 atoms, 864 k-points, spin-polarised): 40 s on 16 vCPUs (AMD EPYC)."]}}